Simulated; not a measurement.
{"formula": "CrCu3Au12", "space_group": "P4/mmm", "property": "relaxed structure and formation energy", "method": {"name": "r²SCAN", "program": "our DFT code", "known_error": "On magnetic metals in our tests, it missed measured formation enthalpies by 0.08 eV per atom and volumes by 2% on average. Its competing phases and elements may have used any of our builds. Put on one zero, their energies agreed within 0.13 meV per atom in nine of ten, but about one magnetic run in fifty ended in another state."}, "notes": ["A learned potential took the relaxation's first steps, and DFT finished it. No distortion of lower symmetry was looked for, except any that an order of spins or orbitals brings, so the crystal may be unstable against one.", "The values with spin–orbit coupling rest on a further run, with no atom moved and the spins started along c. All the others leave it out. In our tests on six compounds, our DFT code and VASP differed by 0.01 eV per atom on average in the coupling's effect on the formation energy.", "The hull is built from a list of measured and predicted phases of these elements, in the same method. Most of those were relaxed by a learned potential and then loosely by DFT, which in a few left the potential's cell as it was.", "In our tests the cohesive energies of 22 transition metals missed by 0.4 eV per atom on average, and a compound carries its elements' errors in proportion.", "The states at the Fermi level are averaged over about 0.1 eV.", "A label such as Cu1 counts that element's sites, in the structure's order.", "The formation energy is relative to antiferromagnetic bcc Cr, fcc Cu and fcc Au.", "Our list of phases has no other structure of this formula, so none was compared.", "r²SCAN puts the magnetic metals Cr, Fe and Co too low in energy beside many of their compounds, so one that has been made can seem unstable, most of all where that element is among its competing phases. In our tests, the formation energies of CoSb, Co₂P, Zr₂Co, HfCo₂, FeGe, FeSi and Cr₃Si lay about 0.1 to 0.2 eV per atom above measured ones, but those of Pt's alloys with Cr or Fe (CrPt₃, FePt, FePt₃ and Fe₃Pt) lay about as far below.", "r²SCAN can give a metal moments that are too large, or that the real one lacks, and can choose the wrong order."], "caution": "Some of these results are doubtful; see the notes after them.", "structure": {"cell": {"a": 4.041, "c": 16.022}, "sites": [["Cr", "1a", 0, 0, 0], ["Cu", "1b", 0, 0, 0.5], ["Cu", "2g", 0, 0, 0.2533], ["Au", "1c", 0.5, 0.5, 0], ["Au", "1d", 0.5, 0.5, 0.5], ["Au", "2h", 0.5, 0.5, 0.2526], ["Au", "4i", 0, 0.5, 0.1286], ["Au", "4i", 0, 0.5, 0.3764]], "relaxed_in": "r²SCAN", "before_relaxation": {"source": "a calculated one from the Alexandria database", "space_group": "P4/mmm", "cell": {"a": 4.085, "c": 16.24}, "sites": [["Cr", "1a", 0, 0, 0], ["Cu", "1b", 0, 0, 0.5], ["Cu", "2g", 0, 0, 0.253], ["Au", "1c", 0.5, 0.5, 0], ["Au", "1d", 0.5, 0.5, 0.5], ["Au", "2h", 0.5, 0.5, 0.2525], ["Au", "4i", 0, 0.5, 0.128], ["Au", "4i", 0, 0.5, 0.3765]]}}, "values": {"formation_energy_eV_per_atom": -0.028, "energy_above_hull_meV_per_atom": 23, "cohesive_energy_eV_per_atom": 3.54, "band_gap_eV": 0.0, "states_at_fermi_level_per_eV_per_atom": 0.31, "unenhanced_sommerfeld_coefficient_mJ_per_K2_per_mol_of_atoms": 0.73, "density_g_per_cm3": 16.54, "volume_Å3_per_atom": 16.35, "magnetic_order": "ferromagnetic", "kind_of_order_is_decided_in_this_method": false, "net_moment_μB_per_formula_unit": 4.54, "formation_energy_with_spin_orbit_eV_per_atom": -0.04, "band_gap_with_spin_orbit_eV": 0.0, "states_at_fermi_level_with_spin_orbit_per_eV_per_atom": 0.33, "dimensions_of_bonding": 3, "is_polar": false, "nearest_neighbours_Å": {"Cu–Au": 2.82, "Au–Au": 2.83, "Cr–Au": 2.86}, "neighbours": {"Cr": "12 Au (4 at 2.86 and 8 at 2.89 Å) [cuboctahedron]", "Cu1 and Cu2": "12 Au at 2.82 to 2.86 Å [cuboctahedron]", "Au1": "4 Cr at 2.86 Å and 8 Au at 2.89 Å [cuboctahedron]", "Au2 and Au3": "8 Au at 2.83 Å and 4 Cu at 2.86 Å [cuboctahedron]", "Au4": "8 Au (2 at 2.83, 4 at 2.86 and 2 at 2.89 Å), 2 Cu at 2.84 Å and 2 Cr at 2.89 Å [cuboctahedron]", "Au5": "4 Cu (2 at 2.82 and 2 at 2.83 Å) and 8 Au (4 at 2.83 and 4 at 2.86 Å) [cuboctahedron]"}, "shortest_distances_of_other_pairs_Å": {"Cu–Cu": 3.95}, "lowest_mixture_of_other_formulas": [{"formula": "CuAu2", "space_group": "I4/mmm", "share_of_atoms": 0.562, "formation_energy_eV_per_atom": -0.046, "structure_is_from": "Alexandria"}, {"formula": "CrAu4", "space_group": "I4/m", "share_of_atoms": 0.312, "formation_energy_eV_per_atom": -0.08, "structure_is_from": "the Materials Project"}, {"formula": "Au", "share_of_atoms": 0.125}], "energy_above_that_mixture_meV_per_atom": 23}, "notes_on_the_results": {"notes": ["The magnetic order is undecided, since the lowest states are too close to rank with confidence."]}, "run_times": {"relaxation_and_ground_state": ["The learned potential PET-OMat, first guess at the structure, which DFT may not use (16 atoms): 7 s on 4 vCPUs (AMD EPYC).", "Our DFT code, r²SCAN single point (16 atoms, 32 k-points, spin-polarised): 30 s on 4 vCPUs (Intel Xeon).", "Our DFT code, r²SCAN single point, 12 runs (spin-polarised): from 12 s (16 atoms, 200 k-points, light settings) to 1.8 min (64 atoms, 49 k-points, light settings) on 16 vCPUs, summing to 9.8 min.", "Our DFT code, r²SCAN relaxation, 4 runs (spin-polarised): from 15 s (16 atoms, 243 k-points, 5 steps) to 4.5 min (32 atoms, 576 k-points, 5 steps) on 16 vCPUs, summing to 7.6 min.", "Our DFT code, r²SCAN single point with band energies (16 atoms, 1,152 k-points, bands at 103 k-points, spin-polarised): 1.8 min on 16 vCPUs (Intel Xeon).", "Our DFT code, r²SCAN single point with density of states (16 atoms, 98 k-points, 784-point k-mesh for the density of states, spin-polarised): 62 s on 16 vCPUs (Intel Xeon).", "Our DFT code, r²SCAN+SOC single point with density of states (16 atoms, 98 k-points, 784-point k-mesh for the density of states): 1.9 min on 16 vCPUs (Intel Xeon).", "Together these used 5.9 vCPU-hours."]}}